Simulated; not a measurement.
{"formula": "Ca3Ni8Zn", "space_group": "R3m", "property": "electric field gradients and quadrupole couplings", "method": {"name": "r²SCAN", "program": "our DFT code", "known_error": "In our tests on 74 crystals, none a known magnet or with a U, 83 quadrupole couplings lay typically 10% from the measured ones, but small ones can be far off, and in four salts with nearly degenerate d orbitals Fe's Mössbauer splittings were mostly 1.6 to 3 times too large."}, "notes": ["The gradients are for atoms at rest. Vzz is the tensor's principal value of largest size. A coupling is the size of eQVzz/h, for the isotope's tabulated quadrupole moment Q (Stone, IAEA, INDC(NDS)-0833, 2021). A site's number counts its element's sites in the structure's order.", "The gradient at Ni1, Ni2, Ni3 and Ni4 is less sure than the known error says. In our repeats of gradients over 0.3 × 10²¹ V/m² that passed our other checks, our DFT code's and VASP's sizes differed by over a quarter at 17 of 48 sites of Ni and 12 of 44 of Ir, against 4% of all others.", "The gradients are those of the magnetic state, whose order, uneven filling of the orbitals or slight distortion can give a site a gradient or an asymmetry that the structure's symmetry forbids. Where it makes a site's atoms differ, the largest is given. An NQR line leaves out the hyperfine field of that order, which would split it."], "caution": "Some of these results are doubtful; see the notes after them.", "values": {"sites": {"Ca1": {"Vzz_1e21_V_per_m2": 1.41, "asymmetry": 0.0, "isotope": "43Ca", "quadrupole_coupling_size_MHz": 1.39, "highest_NQR_line_MHz": 0.299}, "Ca2": {"Vzz_1e21_V_per_m2": -0.23, "asymmetry": 0.0, "isotope": "43Ca", "quadrupole_coupling_size_MHz": 0.225, "highest_NQR_line_MHz": 0.048}, "Ca3": {"Vzz_1e21_V_per_m2": -0.9, "asymmetry": 0.0, "isotope": "43Ca", "quadrupole_coupling_size_MHz": 0.891, "highest_NQR_line_MHz": 0.191}, "Ni1": {"Vzz_1e21_V_per_m2": -0.24, "asymmetry": 0.0, "isotope": "61Ni", "quadrupole_coupling_size_MHz": 0.934, "highest_NQR_line_MHz": 0.467}, "Ni2": {"Vzz_1e21_V_per_m2": -4.06, "asymmetry": 0.0, "isotope": "61Ni", "quadrupole_coupling_size_MHz": 15.9, "highest_NQR_line_MHz": 7.94}, "Ni3": {"Vzz_1e21_V_per_m2": -2.37, "asymmetry": 0.67, "isotope": "61Ni", "quadrupole_coupling_size_MHz": 9.28, "highest_NQR_line_MHz": 4.97}, "Ni4": {"Vzz_1e21_V_per_m2": 1.96, "asymmetry": 0.97, "isotope": "61Ni", "quadrupole_coupling_size_MHz": 7.68, "highest_NQR_line_MHz": 4.4}, "Zn": {"Vzz_1e21_V_per_m2": -0.33, "asymmetry": 0.0, "Vzz_axis": "along c (towards a neighbouring Ca)", "isotope": "67Zn", "quadrupole_coupling_size_MHz": 0.971, "highest_NQR_line_MHz": 0.291}}}, "structure": {"cell": {"a": 4.932, "c": 24.246}, "sites": [["Ca", "3a", 0, 0, 0], ["Ca", "3a", 0, 0, 0.1278], ["Ca", "3a", 0, 0, 0.5082], ["Ni", "3a", 0, 0, 0.3149], ["Ni", "3a", 0, 0, 0.8157], ["Ni", "9b", 0.1656, 0.8344, 0.9017], ["Ni", "9b", 0.1699, 0.8301, 0.396], ["Zn", "3a", 0, 0, 0.6302]], "relaxed_in": "r²SCAN", "starting_structure": "a calculated one from the Alexandria database"}, "ground_state": {"method": "r²SCAN", "program": "our DFT code", "energy_above_hull_meV_per_atom": 45, "magnetic_order": "ferromagnetic", "kind_of_order_is_decided_in_this_method": false}, "notes_on_the_results": {"notes": ["At Ca1, Ca2, Ca3, Ni1, Ni2, Ni3 and Ni4, a coarser mesh of k-points may change the gradient by up to a quarter, or by 0.04 × 10²¹ V/m² where it is small.", "Where the asymmetry is near 1, Vzz's sign and axis say little.", "The remaining notes are on the crystal's structure and ground state.", "The magnetic order is undecided, since the lowest states are too close to rank with confidence. DFT often gives a metal weak moments that the real one lacks, so this one's may not be real."]}, "run_times": {"this_property": ["Our DFT code, r²SCAN single point with electric field gradients, 2 runs (12 atoms, spin-polarised): 53 s (500 k-points) and 89 s (1,323 k-points) on 16 vCPUs (AMD EPYC)."]}}